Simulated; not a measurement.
{"formula": "SrZr6O2F22", "space_group": "P6_3mc", "property": "point defect", "of": {"defect": "F vacancy", "site": ["F", "2a", 0, 0, 0.3074]}, "method": {"name": "r²SCAN supercell at one k-point, searched from several starting structures in PBEsol, corrected for its size, and set against HSE06's band edges", "program": "VASP 6.6.1, with our DFT code for the band edges and the permittivity, and pydefect 0.10.1 for the correction", "known_error": "Seven anion vacancies' levels were 0.6 eV from measured ones on average; formation energies were 0.5 eV off for Schottky and Frenkel pairs, nearly all in halides, and a like calculation of neutral oxygen vacancies was 0.8 eV off."}, "notes": ["The remaining notes are on the crystal's structure and ground state.", "The gap of a halide in r²SCAN is typically 25 to 35% too narrow, by our tests."], "caution": "Some of these results are doubtful; see the notes after them.", "values": {"host_band_gap_eV": 6.78, "stable_charges": [1, 0, -1], "transition_levels": [{"charges": "+1/0", "above_valence_band_eV": 5.53, "below_conduction_band_eV": 1.25, "kind": "electron localised at the defect"}, {"charges": "0/-1", "above_valence_band_eV": null, "below_conduction_band_eV": null}], "formation_energy_with_fermi_level_at_valence_band_top_eV": {"+1": -5.89, "0": -0.36, "-1": 6.34}, "formation_energy_with_fermi_level_in_mid_gap_eV": -2.5, "growth_for_these_energies": {"favours_the_defect": "most", "chemical_potentials_from_elements_at_0_K_eV": {"F": -5.03}, "in_equilibrium_with": ["solid SrZrF₆ from the Materials Project", "solid Zr₃O from the Materials Project", "solid Zr₂O from OQMD"]}, "opposite_growth": {"chemical_potentials_from_elements_at_0_K_eV": {"F": -2.71}, "in_equilibrium_with": ["O₂ gas at 1000 K and 1 bar", "solid ZrF₄ from the Materials Project", "solid SrZrF₆ from the Materials Project"], "adds_to_formation_energy_eV": 2.32}, "unpaired_electrons": {"+1": 0, "0": 1, "-1": 0}, "capture_of_a_carrier": {"charge_before": 0, "captures": "hole", "zero_phonon_line_eV": 5.53, "relaxation_energy_eV": 1.34, "mean_phonon_energy_meV": 70, "huang_rhys_factor": 19.2, "classical_barrier_to_nonradiative_capture_eV": 3.26, "emission_peak_if_radiative_eV": 4.19, "emission_width_at_300_K_eV": 0.77}}, "structure": {"cell": {"a": 7.51, "c": 15.03}, "sites": [["Sr", "2b", "1/3", "2/3", 0.0069], ["Zr", "6c", 0.1731, 0.8269, 0.3751], ["Zr", "6c", 0.1791, 0.8209, 0.652], ["O", "2b", "1/3", "2/3", 0.3535], ["O", "2b", "1/3", "2/3", 0.6772], ["F", "2a", 0, 0, 0.3074], ["F", "6c", 0.1135, 0.8865, 0.118], ["F", "6c", 0.1244, 0.8756, 0.9275], ["F", "6c", 0.1971, 0.8029, 0.5148], ["F", "6c", 0.4918, 0.5082, 0.1143], ["F", "6c", 0.493, 0.507, 0.9114], ["F", "12d", 0.0019, 0.331, 0.7635]], "relaxed_in": "r²SCAN", "starting_structure": "a guess, made by putting other elements into another crystal's structure, and relaxing or resizing it with learned potentials"}, "ground_state": {"method": "r²SCAN", "program": "our DFT code", "energy_above_hull_meV_per_atom": 0, "magnetic_order": "none"}, "notes_on_the_results": {"notes": ["The perfect crystal gains by a distortion that a defect or a carrier set off in another calculation, so it is probably unstable at 0 K, and these numbers are for the undistorted form.", "Its formation energy is below zero at every Fermi level, so either the crystal takes up this defect in bulk, or a competing phase that would limit it isn't listed.", "Charges from +1 to −1 were calculated, in a supercell of 186 atoms whose images lie 13.0 Å apart. There, at one mean-value k-point, away from Γ, VASP relaxed eight defect structures with PBEsol, and then, with r²SCAN, the best at each charge that the defect held. A relaxation stops, often at its first step in the second functional, once it is predicted to gain under 4 meV more in the first or 8 meV in the second, and that gain is counted. One that runs out of steps may have up to 50 meV left. The size correction (after Kumagai and Oba) uses a static permittivity of 11 to 32 by axis. Of three sites it is on the one that is lowest at a charge of +1, by 0.01 and 1.38 eV in PBEsol. Its other charges were started only there, and on another site its levels may differ. Of the seven sites that F has, only three were calculated.", "Aligned by the mean electrostatic potential, HSE06's valence-band top lies 0.80 eV below r²SCAN's, and its conduction-band bottom 0.49 eV above r²SCAN's, whose gap is 5.48 eV with the supercell's settings. Unless it is said below, a deep level stays put while those edges move, so its depth changes by that edge's shift.", "At the level (+1/0) the electron is localised on a single Zr (one with 7 F and 1 O neighbours). Its energy is taken from the orbital that it fills, in the distorted cell with that orbital empty, since r²SCAN would spread it out, and moves with the conduction-band bottom from r²SCAN to HSE06. The level (0/−1) isn't settled, since if the localised electron comes out too deep, it comes out too near the conduction band. The crossing (+1/−1) doesn't depend on that, and lies 6.12 eV above the valence-band top.", "At a charge of +1, its 9 nearest F (at first 2.43 to 2.56 Å away) move by 0.1 to 0.3 Å inwards, and its 3 nearest Zr (at first 2.47 Å away) move about 0.15 Å outwards. At a charge of −1, its 9 nearest F (at first 2.43 to 2.56 Å away) move by up to 0.3 Å inwards, and its 3 nearest Zr (at first 2.47 Å away) move about 0.1 Å outwards. At a charge of 0 the defect has the localised electron. 83% of its orbital is on one Zr. The Zr's bond to O, of 2.04 Å, lengthens by 0.13 Å, and its 7 bonds to F, of 2.06 to 2.22 Å, lengthen by between 0.05 and 0.08 Å.", "At a charge of 0 the defect can capture a hole from the valence-band top, which frees 5.53 eV. The atoms then move, by 2.1 amu^½ Å in mass-weighted distance, and give 1.34 eV to phonons, so the emission peaks at 4.19 eV. Of that relaxation, 0.44 eV is the correction for the cell's size, mostly for the ions' polarisation beyond it. The motion and its forces are only those within the cell. By the forces that set off that motion, the phonons' mean energy is 70 meV, and so the Huang–Rhys factor is 19. That makes the band 0.72 eV wide at half its height in the cold, and 0.77 eV at 300 K. The two states' parabolas cross 3.3 eV up, which is the classical barrier to capture without light. Any error in HSE06's gap passes into these energies. Stiff modes rule the phonons' mean energy, so the Huang–Rhys factor is a lower bound. The hole is taken from its band's edge, though by this method it first traps itself in this crystal, by 1.86 eV, which would lower the zero-phonon line by as much. In our tests in GaN, this method's emission peaks were 0.15 to 0.9 eV too low.", "By this method an electron also traps itself in the perfect crystal, by 1.08 eV, so no more than the rest of its depth binds it to the defect.", "These numbers aren't settled, and are only for information. Counted from the valence-band top, the runs put the level (0/−1) at 6.71 eV.", "F₂ and O₂ are taken as no richer than at 1000 K and 1 bar, and all else is at 0 K. With the Fermi level less than 5.89 eV above the valence-band top, or less than 0.43 eV below the conduction-band bottom, its energy is below zero, so it would form until it had pushed the Fermi level back.", "The charge 0 may not be stable, since its electron moves with a band edge that may lie far beyond HSE06's. HSE06 often makes so wide a gap too narrow, by a few tenths of an eV or, in the widest, by over 2 eV, so levels may lie further from one edge or both than is given, and one just inside the true gap may be missed. The edges' error also passes into the formation energies of charged states, and of those with a shallow or localised carrier."]}, "run_times": {"this_property": ["Our DFT code, r²SCAN single point (62 atoms, 18 k-points): 38 s on 4 vCPUs (AMD EPYC).", "Our DFT code, HSE06 single point with band energies (62 atoms, 18 k-points, bands at 1 k-point): 3.6 min on 32 vCPUs (AMD EPYC).", "Our DFT code, r²SCAN single point with band energies (62 atoms, 32 k-points, bands at 4 k-points): 21 s on 16 vCPUs (AMD EPYC).", "Our DFT code, r²SCAN DFPT Γ-point phonons, permittivity and Born charges with their ground state (62 atoms, 18 k-points, further k-points of its own for the field's response): 4.3 min on 16 vCPUs (AMD EPYC).", "pydefect, finite-size charge corrections, 13 runs: 2 to 5 s each on 4 vCPUs, summing to 47 s.", "Its runs, timed or not, include those on the perfect crystal, and any on an element, but not those behind its hull of competing phases."]}}